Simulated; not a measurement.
{"formula": "SrB5O7F3", "space_group": "Cmc2_1", "property": "relaxed structure and formation energy", "method": {"name": "r²SCAN", "program": "dft", "known_error": "On oxides and halides in our tests, it missed measured formation enthalpies by 0.07 eV per atom and volumes by 1% on average. Its competing phases and elements may have used one too. Put on one zero, their energies agreed within 0.13 meV per atom in nine of ten, but about one magnetic run in fifty ended in another state."}, "notes": ["The hull is built from a list of measured and predicted phases of these elements, in the same method. Most of those were relaxed by a learned potential and then loosely by DFT, which in a few left the potential's cell as it was.", "A label such as B1 counts that element's sites, in the structure's order.", "Our list of phases has no other structure of this formula, so none was compared.", "The gap in r²SCAN is typically 20 to 30% too narrow, by our tests."], "caution": "Some of these results are doubtful; see the notes after them.", "values": {"formation_energy_eV_per_atom": -2.954, "energy_above_hull_meV_per_atom": 0, "cohesive_energy_eV_per_atom": 6.41, "band_gap_eV": 7.41, "gap_is_direct": true, "least_direct_gap_eV": 7.41, "density_g_per_cm3": 2.94, "volume_Å3_per_atom": 10.98, "magnetic_order": "none", "dimensions_of_bonding": 3, "is_polar": true, "nearest_neighbours_Å": {"B–O": 1.36, "B–F": 1.42, "Sr–F": 2.43}, "neighbours": {"Sr": "3 F (1 at 2.43 and 2 at 2.57 Å) and 6 O (2 at 2.58, 2 at 2.60 and 2 at 2.63 Å)", "B1 and B2": "1 F at 1.42 Å and 3 O at 1.44 to 1.54 Å", "B3": "3 O (2 at 1.36 and 1 at 1.37 Å)", "O1": "3 B (1 at 1.52 and 2 at 1.54 Å)", "O2, O3 and O4": "2 B at 1.36 to 1.45 Å (122 to 127° apart) and 1 Sr at 2.58 to 2.63 Å", "F1 and F2": "1 B at 1.42 Å and 1 Sr at 2.43 to 2.57 Å"}, "lowest_mixture_of_other_formulas": [{"formula": "SrB4O6F2", "space_group": "P-1", "share_of_atoms": 0.677, "formation_energy_eV_per_atom": -2.957, "structure_is_from": "OQMD"}, {"formula": "B2O3", "space_group": "P3_121", "share_of_atoms": 0.208, "formation_energy_eV_per_atom": -2.544, "structure_is_from": "the Materials Project"}, {"formula": "Sr(BF4)2", "space_group": "Pbca", "share_of_atoms": 0.115, "formation_energy_eV_per_atom": -3.481}], "energy_above_that_mixture_meV_per_atom": -22}, "structure": {"cell": {"a": 10.018, "b": 8.666, "c": 8.096}, "sites": [["Sr", "4a", 0, 0.2417, 0], ["B", "4a", 0, 0.1744, 0.3833], ["B", "8b", 0.1349, 0.3559, 0.5792], ["B", "8b", 0.2339, 0.2338, 0.3262], ["O", "4a", 0, 0.3082, 0.5037], ["O", "8b", 0.1145, 0.1765, 0.2761], ["O", "8b", 0.1493, 0.2881, 0.7417], ["O", "8b", 0.243, 0.3136, 0.471], ["F", "4a", 0, 0.0384, 0.481], ["F", "8b", 0.1316, 0.4806, 0.0928]], "relaxed_in": "r²SCAN", "before_relaxation": {"source": "a calculated one from the Open Quantum Materials Database", "space_group": "Cmc2_1", "cell": {"a": 9.913, "b": 8.404, "c": 7.735}, "sites": [["Sr", "4a", 0, 0.2169, 0], ["B", "4a", 0, 0.181, 0.4045], ["B", "8b", 0.136, 0.38, 0.5827], ["B", "8b", 0.2347, 0.2353, 0.3318], ["O", "4a", 0, 0.339, 0.4988], ["O", "8b", 0.116, 0.1611, 0.2953], ["O", "8b", 0.1478, 0.2969, 0.7455], ["O", "8b", 0.2445, 0.3417, 0.4654], ["F", "4a", 0, 0.0639, 0.5398], ["F", "8b", 0.1359, 0.4518, 0.1095]]}}, "notes_on_the_results": {"notes": ["DFT reaches this structure both by itself and after a learned potential has taken the relaxation's first steps. No distortion of lower symmetry was looked for, except any that an order of spins or orbitals brings, so the crystal may be unstable against one.", "The crystal's relaxation moved far from the starting structure.", "Through its 6 O and 3 F, Sr shares edges with 3 B, and corners with 9 B. Through its 3 O and 1 F, B1 shares an edge with 1 Sr, and corners with 1 Sr and 4 B (B–O–B 117 to 122°). Through its 3 O and 1 F, B2 shares corners with 3 Sr and 4 B (B–O–B 117 to 127°). Through its 3 O, B3 shares an edge with 1 Sr, and corners with 1 Sr and 3 B (B–O–B 122 to 127°).", "The formation energy is relative to fcc Sr (ferromagnetic in r²SCAN, unlike the real metal; the moments lower that metal by about 8 meV per Sr atom), α-rhombohedral B, O₂ molecules and F₂ molecules.", "The relaxed crystal is itself among the listed phases, one from OQMD.", "No moments survive from a start with parallel spins.", "The band gap is direct, at Γ."]}, "run_times": {"relaxation_and_ground_state": ["The learned potential PET-MAD, first guess at the structure, which DFT may not use (32 atoms): 20 s on 4 vCPUs (AMD EPYC).", "r²SCAN single point, 2 runs (32 atoms, 32 k-points, spin-polarised): 29 to 36 s each on 4 vCPUs (AMD EPYC).", "r²SCAN single point (32 atoms, 128 k-points): 15 s on 16 vCPUs (AMD EPYC).", "r²SCAN relaxation, 2 runs (32 atoms): 11 s (3×3×3 k-mesh, 7 steps) and 13 s (32 k-points, 6 steps) on 16 vCPUs (AMD EPYC).", "r²SCAN single point with band energies (32 atoms, 32 k-points, bands at 58 k-points): 17 s on 16 vCPUs (AMD EPYC).", "r²SCAN single point with band energies (32 atoms, 32 k-points, bands at 4 k-points): 19 s on 4 vCPUs (AMD EPYC).", "Together these used 22 vCPU-minutes."]}}